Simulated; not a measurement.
{"formula": "MgCoGe", "space_group": "P4/nmm", "property": "Raman spectrum", "method": {"name": "harmonic modes at Γ, from force constants by displacements in r²SCAN", "program": "The DFT code, with our own scripts for the modes and their symmetries", "known_error": "In our tests on 8 metals, half of 23 measured Raman lines were met within 2.1%, but three were 13 to 15% off."}, "notes": ["Only a few kinds of bond are examined in naming a mode's motion, so it may also stretch others.", "The lines' areas aren't calculated.", "Scattering by magnons is left out.", "The k-points can move a metal's low modes far: in our tests a denser mesh raised one by half in one metal, and made a large imaginary one real in another."], "caution": "Some of these results are doubtful; see the notes after them.", "values": {"lines_allowed_by_symmetry": 6, "strongest_line_cm-1": null, "strongest_line_percent_of_area": null, "strongest_line_efficiency_1e-9_per_cm_per_sr": null, "total_efficiency_1e-9_per_cm_per_sr": null, "lines": [{"frequency_cm-1": 147, "symmetry": "Eg", "kinetic_energy_and_motion": "Ge 74%, Mg 15%"}, {"frequency_cm-1": 190, "symmetry": "A1g", "kinetic_energy_and_motion": "Ge 81%, Mg 19%"}, {"frequency_cm-1": 217, "symmetry": "Eg", "kinetic_energy_and_motion": "Mg 64%, Co 34%"}, {"frequency_cm-1": 217, "symmetry": "B1g", "kinetic_energy_and_motion": "Co 100%; stretches Co–Ge"}, {"frequency_cm-1": 266, "symmetry": "A1g", "kinetic_energy_and_motion": "Mg 81%, Ge 19%"}, {"frequency_cm-1": 299, "symmetry": "Eg", "kinetic_energy_and_motion": "Co 56%, Ge 24%, Mg 20%; stretches Co–Ge"}], "optical_modes_by_where_symmetry_allows_them": {"Raman": "2A1g + B1g + 3Eg", "infrared": "2A2u + 2Eu"}}, "structure": {"origin_choice": 2, "cell": {"a": 3.858, "c": 6.112}, "sites": [["Mg", "2c", 0.25, 0.25, 0.3182], ["Co", "2a", 0.75, 0.25, 0], ["Ge", "2c", 0.25, 0.25, 0.7757]], "relaxed_in": "r²SCAN", "starting_structure": "a calculated one from the Materials Project"}, "ground_state": {"method": "r²SCAN", "program": "dft", "energy_above_hull_meV_per_atom": 0, "magnetic_order": "antiferromagnetic", "kind_of_order_is_decided_in_this_method": false}, "notes_on_the_results": {"notes": ["In r²SCAN the crystal has no gap, so any laser would be in resonance.", "A separate calculation of its harmonic spectrum, by frozen waves, found no imaginary mode at its own wavevectors.", "The remaining notes are on the crystal's structure and ground state.", "An estimate puts this formula's other structure higher. It rests on a stored DFT result in the DFT code's r²SCAN+rVV10, shifted by a fit to the scale of the DFT code's r²SCAN. Only the shift depends on a structure that a learned potential relaxed.", "The magnetic order is undecided, since the lowest states are too close to rank with confidence. DFT often gives a metal weak moments that the real one lacks, so this one's may not be real."]}, "run_times": {"this_property": ["r²SCAN finite-difference Γ-point phonons with their ground state (6 atoms, 968 k-points, spin-polarised): 8.1 min on 16 vCPUs (AMD EPYC)."]}}